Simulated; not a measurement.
{"title": "Hydrogen transfer between ligands, on hydroxylated monoclinic ZrO₂(-111), with 4.5 bridging OH per nm²: first ZrCp(NMe₂)₃ binds at O–H and loses NMe₂ as HNMe₂; and in this step one grafted NMe₂ takes a hydrogen from another and leaves as HNMe₂", "sort": "hydrogen transfer between ligands", "process": "Steps of this sort occur in a precursor's thermal decomposition, as in chemical vapour deposition. These molecules and this surface are one of many combinations that were calculated for comparison, and need not be a working process.", "equation": "O–Zr(C₅H₅)(NMe₂)₂* → O–Zr(C₅H₅)(NMeCH₂)* + HNMe₂", "notation": "A star marks what is bound to the surface. The atoms before a grafted atom count the surface's hydrogens that its ligands have taken, and it may be bonded to more. Cp is cyclopentadienyl and NMe₂ is dimethylamido.", "surface": "hydroxylated monoclinic ZrO₂(-111), with 4.5 bridging OH per nm², carrying the product of O–H* + ZrCp(NMe₂)₃ → O–Zr(C₅H₅)(NMe₂)₂* + HNMe₂. Its Zr atom is bonded to two O of the face's own", "molecules": ["ZrCp(NMe₂)₃, (cyclopentadienyl)tris(dimethylamido)zirconium", "HNMe₂, dimethylamine"], "series": [{"series": "on several surfaces: first ZrCp(NMe₂)₃ binds at X–H and loses NMe₂ as HNMe₂; and in this step one grafted NMe₂ takes a hydrogen from another and leaves as HNMe₂", "what_changes": "the surface", "here": "hydroxylated monoclinic ZrO₂(-111), with 4.5 bridging OH per nm²"}, {"series": "on hydroxylated monoclinic ZrO₂(-111), with 4.5 bridging OH per nm²: first a precursor of Zr binds at O–H and loses NMe₂ as HNMe₂; and in this step one grafted NMe₂ takes a hydrogen from another and leaves as HNMe₂", "what_changes": "the rest of the precursor", "here": "ZrCp(NMe₂)₃"}], "method": {"slab": "The slab was cut from the bulk crystal, with 3 trilayers, of which the lowest is held. Water was split on it, at places that were sought with the learned potential PET-MAD and ranked in r²SCAN+rVV10. Its back has the same ending, which is held too. The cell has r²SCAN+rVV10's own lattice constants. Every OH bridges two Zr, whereas half of those on the like face of HfO₂ are terminal, so the two differ in their sites as well as their cation. For this record DFT relaxed all but the 45 held atoms of the slab's 154 (Zr₃₇C₉H₂₈N₂O₇₈), in a periodic cell of 11.97 by 12.18 Å at 114° (1.33 nm²) that is 27.5 Å high.", "dft": "Plane-wave PAW DFT in our DFT code, with a cutoff of 540 eV (around which the plane waves fade out), the Γ point alone, Gaussian smearing of 0.01 eV and a dipole correction. Each gas is one molecule in a box, at the same cutoff. Structures were converged on r²SCAN+rVV10's own forces, to 0.03 eV/Å unless a doubt says otherwise, by our optimiser, in which a learned potential only chooses the next point. Each energy is then a single point with a search for lower electronic states, magnetic ones included. The values in HSE06-D3(BJ), rev-vdW-DF2, RPBE and ωB97M-V are such single points on r²SCAN+rVV10's structures, and not those methods' own minima or saddles. RPBE has no dispersion term, so can put a state that dispersion binds, as it does a large adsorbed molecule, far too high.", "search": "Paths were searched with the potential PET-MAD (PET-MAD-S 1.6, learned from r²SCAN without spin), with D3(BJ) added. From 4 choices of reacting atoms it relaxed 189 poses with the bonds half made, tried to climb from 32 of them to saddles, and drove the bonds from 20 other starts, and found 48 paths, repeats included. The choices were of these sorts: from a CH₃ bonded to one N and one Zr; from a CH₃ bonded to one N. A second learned potential made 154 further searches for saddles. 5 of the lowest paths were then tried in DFT. The record gives one that runs downhill from the gas if there is one, and otherwise the lowest, preferring those without side reactions. Each saddle has a negative curvature in DFT, and was followed down on both sides. A lower path, or another reaction altogether, may exist.", "zero_point_terms": "They are harmonic, from the vibrations of 16 atoms at and around the reacting bonds, with all the others held. Each is for r²SCAN+rVV10's own states, and needn't suit a method whose value is between others."}, "known_errors": ["This sort of step hasn't been checked against measurements. Where 17 of our saddles' energies from the gas were set against experiments, mostly for small molecules on silicon and metals, r²SCAN+rVV10 was off by 0.38 eV on average (70% of their mean size), and too low in 16. On the same structures the error was 0.30 eV (55%) in rev-vdW-DF2, 0.28 eV (51%) in RPBE.", "In 97 random steps of this kind, searched with one potential, a second search with twice the tries found a path more than 0.1 eV lower, or one with no barrier, in 16, where barriers averaged 0.9 eV. Three slower ones hadn't ended, and neither search can find a mechanism that wasn't among its routes.", "On our structures, mostly of non-metals, VASP's single points repeated 133 of r²SCAN+rVV10's barriers to 0.008 eV on average (1% of their mean size), and 159 reaction energies to 0.012 eV (1%). A finer k-mesh moved such values by under 0.01 eV on average (under 1%), and by 0.17 eV at most.", "Energies are electronic ones, extrapolated to no smearing, with no zero-point, thermal or entropy terms and no spin–orbit coupling. They hold for this slab and coverage, and the slab's size wasn't varied for this case."], "reacting_bonds": {"site_and_mechanism": "from a CH₃ bonded to one N and one Zr", "bonds_to_form": ["H142–N147"], "bonds_to_break": ["C137–H142"], "bonds_free_to_break_or_stay": ["Zr103–N147", "Zr126–N147"]}, "outcome": "One saddle was found on the path. The path's largest rise is from the surface before the step to the products apart.", "values": [{"quantity": "barrier", "definition": "The energy of the saddle less that of the surface before the step.", "eV": {"r²SCAN+rVV10": 2.06, "HSE06-D3(BJ)": 2.12, "rev-vdW-DF2": 1.94, "RPBE": 1.96, "ωB97M-V": 2.24}, "agreement": "The slab's 4 methods with dispersion span 0.30 eV, or 15% of r²SCAN+rVV10's value.", "zero_point_term_to_add_eV": {"r²SCAN+rVV10": -0.13}}, {"quantity": "reverse barrier", "definition": "The energy of the saddle less that of the path's end.", "eV": {"r²SCAN+rVV10": 0.31, "HSE06-D3(BJ)": 0.36, "rev-vdW-DF2": 0.27, "RPBE": 0.43, "ωB97M-V": 0.46}, "agreement": "The slab's 4 methods with dispersion span 0.19 eV, or 61% of r²SCAN+rVV10's value.", "zero_point_term_to_add_eV": {"r²SCAN+rVV10": -0.13}}, {"quantity": "largest rise", "definition": "Each method's own largest rise from one state to a later one, between the reactants and the products, among the states that it calculated. In r²SCAN+rVV10 it's from the surface before the step to the products apart.", "eV": {"r²SCAN+rVV10": 2.42, "HSE06-D3(BJ)": 2.32, "rev-vdW-DF2": 2.23, "RPBE": 1.96, "ωB97M-V": 2.47}, "agreement": "The slab's 4 methods with dispersion span 0.24 eV, or 10% of r²SCAN+rVV10's value.", "zero_point_term_to_add_eV": {"r²SCAN+rVV10": -0.1}}, {"quantity": "reaction energy", "definition": "The energy of the products apart less that of the surface before the step. It's negative where the step releases energy. The surface after was relaxed from this path's end, and may not be in its lowest form.", "eV": {"r²SCAN+rVV10": 2.42, "HSE06-D3(BJ)": 2.32, "rev-vdW-DF2": 2.23, "RPBE": 1.16, "ωB97M-V": 2.47}, "agreement": "The slab's 4 methods with dispersion agree on the sign, and span 0.24 eV, or 10% of r²SCAN+rVV10's value. RPBE, without dispersion, has the same sign as r²SCAN+rVV10.", "zero_point_term_to_add_eV": {"r²SCAN+rVV10": -0.1}}, {"quantity": "reaction energy to the lowest product found", "definition": "The same equation's energy, to the lowest product of a separate search over sites and conformers, which a learned potential proposed and DFT relaxed. No path to that product was calculated. This case's series take this value. Its route or site, before it relaxed: from a CH₃ bonded to one N. In it Zr100 is bonded to O79, O94, O113, O109, O107 and O89; C146 is bonded to H150, H149, N147 and Zr126.", "eV": {"r²SCAN+rVV10": 1.92, "HSE06-D3(BJ)": 1.81, "rev-vdW-DF2": 1.69, "RPBE": 0.46, "ωB97M-V": 1.97}, "agreement": "The slab's 4 methods with dispersion agree on the sign, and span 0.28 eV, or 15% of r²SCAN+rVV10's value. RPBE, without dispersion, has the same sign as r²SCAN+rVV10."}, {"quantity": "reaction energy before anything leaves", "definition": "The energy of the path's end less that of the surface before the step.", "eV": {"r²SCAN+rVV10": 1.75, "HSE06-D3(BJ)": 1.75, "rev-vdW-DF2": 1.67, "RPBE": 1.52, "ωB97M-V": 1.78}, "agreement": "The slab's 4 methods with dispersion agree on the sign, and span 0.11 eV, or 6% of r²SCAN+rVV10's value. RPBE, without dispersion, has the same sign as r²SCAN+rVV10.", "zero_point_term_to_add_eV": {"r²SCAN+rVV10": 0.0}}, {"quantity": "desorption energy of what leaves", "definition": "The energy of the products apart less that of the path's end. It includes the surface's relaxation afterwards, and no barrier to it was searched for.", "eV": {"r²SCAN+rVV10": 0.67, "HSE06-D3(BJ)": 0.57, "rev-vdW-DF2": 0.56, "RPBE": -0.36, "ωB97M-V": 0.69}, "agreement": "The slab's 4 methods with dispersion agree on the sign, and span 0.13 eV, or 19% of r²SCAN+rVV10's value. RPBE, without dispersion, has the opposite sign to r²SCAN+rVV10.", "zero_point_term_to_add_eV": {"r²SCAN+rVV10": -0.1}}], "rate_constants": {"about": "log₁₀ of rates in s⁻¹ over one saddle at one site, by harmonic transition-state theory. Each takes its method's energies, and r²SCAN+rVV10's quantum vibrations of the atoms that the zero-point terms cover, with those under 50 cm⁻¹ raised to that. The spread is that of the methods with dispersion. It isn't the whole error, since tunnelling, other paths, anharmonic motion and the other atoms' entropy are left out. None is given where a barrier is too low for the theory, or from a molecule that the method binds by under 3kT. They haven't been checked against measurements, and aren't rates of growth or etching.", "tables": [{"of": "From the surface before the step over the saddle. The products lie above this saddle, so the whole step can be far slower.", "rates": [{"celsius": 100, "log10_per_second": {"r²SCAN+rVV10": -13.3, "HSE06-D3(BJ)": -14.1, "rev-vdW-DF2": -11.7, "RPBE": -11.9, "ωB97M-V": -15.8}, "spread_in_decades": 4.1}, {"celsius": 200, "log10_per_second": {"r²SCAN+rVV10": -7.8, "HSE06-D3(BJ)": -8.4, "rev-vdW-DF2": -6.5, "RPBE": -6.7, "ωB97M-V": -9.7}, "spread_in_decades": 3.2}, {"celsius": 300, "log10_per_second": {"r²SCAN+rVV10": -4.1, "HSE06-D3(BJ)": -4.6, "rev-vdW-DF2": -3.1, "RPBE": -3.2, "ωB97M-V": -5.7}, "spread_in_decades": 2.6}, {"celsius": 400, "log10_per_second": {"r²SCAN+rVV10": -1.6, "HSE06-D3(BJ)": -2.0, "rev-vdW-DF2": -0.7, "RPBE": -0.8, "ωB97M-V": -2.9}, "spread_in_decades": 2.2}]}, {"of": "Backwards from the path's end over the saddle. The molecule can desorb instead, so this doesn't rank gases by how readily they react.", "rates": [{"celsius": 100, "log10_per_second": {"r²SCAN+rVV10": 10.0, "HSE06-D3(BJ)": 9.3, "rev-vdW-DF2": 10.6, "RPBE": null, "ωB97M-V": 8.0}, "spread_in_decades": 2.6}, {"celsius": 200, "log10_per_second": {"r²SCAN+rVV10": 10.6, "HSE06-D3(BJ)": 10.0, "rev-vdW-DF2": 11.0, "RPBE": null, "ωB97M-V": 8.9}, "spread_in_decades": 2.1}, {"celsius": 300, "log10_per_second": {"r²SCAN+rVV10": 10.9, "HSE06-D3(BJ)": 10.5, "rev-vdW-DF2": 11.3, "RPBE": null, "ωB97M-V": 9.6}, "spread_in_decades": 1.7}, {"celsius": 400, "log10_per_second": {"r²SCAN+rVV10": 11.2, "HSE06-D3(BJ)": 10.8, "rev-vdW-DF2": 11.5, "RPBE": null, "ωB97M-V": 10.1}, "spread_in_decades": 1.4}]}]}, "states": {"about": "All of these are r²SCAN+rVV10's, unless a key names another method. An atom's number is its place in the cell, and a bonded neighbour is any atom within about 1.3 times the sum of the covalent radii, which at a saddle can be a mere contact. Energies count from the surface before the step, with any arriving gas far away. An imaginary wavenumber is from DFT's curvature along a direction that the optimiser's model gave, so its size is a lower limit. Stiff vibrations are the harmonic ones above 1300 cm⁻¹, of the atoms around the reacting bonds alone. A slab's gap and edges are those of the whole thin slab at its k-points, surface states and underside included, so they aren't the material's own. Where a molecule has no bound empty level, its LUMO is a state of its box. The dipole is the whole cell's, and is positive where its positive end is on top.", "in_order": [{"state": "the surface before the step", "is": "a minimum", "energy_eV": 0.0, "lengths_Å": {"H142–N147": 3.13, "C137–H142": 1.09, "Zr103–N147": 2.48, "Zr126–N147": 2.27}, "bonded_neighbours_Å": {"Zr103": "O82 2.08, O111 2.14, O114 2.14, O107 2.21, O86 2.21, O117 2.23, N147 2.48", "Zr126": "O119 1.93, O107 2.21, N138 2.24, N147 2.27, C129 2.60, C130 2.60, C128 2.60, C131 2.61, C127 2.63, C137 2.86", "C137": "H142 1.09, H141 1.10, H140 1.10, N138 1.47, Zr126 2.86", "H142": "C137 1.09", "N147": "C148 1.47, C146 1.47, Zr126 2.27, Zr103 2.48"}, "bader_charges_e": {"Zr103": 2.67, "Zr126": 2.38, "C137": 0.27, "H142": 0.04, "N147": -1.24}, "gap_eV": {"r²SCAN+rVV10": 3.81, "HSE06-D3(BJ)": 4.78}, "band_edges_from_the_vacuum_eV": {"r²SCAN+rVV10": {"highest_filled": -5.74, "lowest_empty": -1.93}, "HSE06-D3(BJ)": {"highest_filled": -6.28, "lowest_empty": -1.5}}, "dipole_e_Å": 0.14}, {"state": "the path's start", "is": "a minimum", "energy_eV": 0.0, "lengths_Å": {"H142–N147": 3.13, "C137–H142": 1.09, "Zr103–N147": 2.48, "Zr126–N147": 2.27}}, {"state": "the saddle", "is": "a saddle", "energy_eV": 2.06, "lengths_Å": {"H142–N147": 1.25, "C137–H142": 1.67, "Zr103–N147": 2.5, "Zr126–N147": 2.65}, "angles_deg": {"C137–H142–N147": 171, "Zr103–N147–H142": 98, "Zr126–N147–H142": 47}, "imaginary_wavenumber_per_cm": 993, "bonded_neighbours_Å": {"Zr103": "O82 2.05, O111 2.15, O114 2.16, O107 2.20, O86 2.21, O117 2.22, N147 2.50", "Zr126": "O119 1.96, O107 2.32, H142 2.01, N138 2.17, N147 2.65, C137 2.32, C128 2.55, C127 2.56, C131 2.56, C129 2.57, C130 2.59", "C137": "H141 1.08, H140 1.09, N138 1.46, Zr126 2.32", "H142": "N147 1.25, Zr126 2.01", "N147": "H142 1.25, C148 1.47, C146 1.48, Zr103 2.50, Zr126 2.65"}, "bader_charges_e": {"Zr103": 2.67, "Zr126": 2.28, "C137": -0.05, "H142": 0.31, "N147": -1.16}, "gap_eV": {"r²SCAN+rVV10": 3.23, "HSE06-D3(BJ)": 4.11}, "dipole_e_Å": 0.33}, {"state": "the path's end", "is": "a minimum", "energy_eV": 1.75, "lengths_Å": {"H142–N147": 1.03, "C137–H142": 2.28, "Zr103–N147": 2.44, "Zr126–N147": 3.33}, "bonded_neighbours_Å": {"Zr103": "O82 2.05, O111 2.13, O114 2.18, O86 2.18, O107 2.22, O117 2.24, N147 2.44", "Zr126": "O119 1.98, O107 2.41, N138 2.15, C137 2.28, C127 2.52, C128 2.53, C131 2.54, C129 2.57, C130 2.59", "C137": "H141 1.08, H140 1.09, N138 1.47, Zr126 2.28", "H142": "N147 1.03", "N147": "H142 1.03, C148 1.47, C146 1.47, Zr103 2.44"}, "bader_charges_e": {"Zr103": 2.68, "Zr126": 2.25, "C137": -0.11, "H142": 0.4, "N147": -1.11}, "gap_eV": {"r²SCAN+rVV10": 2.35, "HSE06-D3(BJ)": 3.25}, "dipole_e_Å": 0.39}, {"state": "the surface after the step", "is": "a minimum", "stiff_vibrations_per_cm": [1441, 3032, 3110], "bonded_neighbours_Å": {"Zr103": "O82 1.98, O107 2.09, O111 2.11, O114 2.16, O86 2.18, O117 2.23", "Zr126": "O119 2.03, O107 2.06, N138 2.21, C137 2.23, C131 2.54, C130 2.56, C127 2.57, C129 2.59, C128 2.61, C139 2.73", "C137": "H140 1.09, H141 1.09, N138 1.46, Zr126 2.23"}, "bader_charges_e": {"Zr103": 2.65, "Zr126": 2.29, "C137": -0.09}, "gap_eV": {"r²SCAN+rVV10": 2.32, "HSE06-D3(BJ)": 3.19}, "band_edges_from_the_vacuum_eV": {"r²SCAN+rVV10": {"highest_filled": -4.29, "lowest_empty": -1.97}, "HSE06-D3(BJ)": {"highest_filled": -4.76, "lowest_empty": -1.56}}, "dipole_e_Å": 0.1, "other_bonds_since_the_reactants": "Zr126–C139 formed"}, {"state": "the leaving gas", "is": "a molecule of C₂H₇N", "lengths_Å": {"H142–N147": 1.01}, "bonded_neighbours_Å": {"H142": "N147 1.01", "N147": "H142 1.01, C146 1.45, C148 1.45"}, "bader_charges_e": {"H142": 0.34, "N147": -1.03}, "homo_lumo_gap_eV": {"r²SCAN+rVV10": 5.14, "HSE06-D3(BJ)": 5.59}}]}, "structures": {"about": "Positions in Å of the reacting groups and the atoms that hold them, with the vacuum along +z. The slab is periodic in its plane, so two bonded atoms may be printed a cell apart. The minima and saddles are r²SCAN+rVV10's.", "the path's start": "O82 -0.24 2.77 13.22; O86 -3.04 3.56 13.55; Zr103 -1.24 3.62 14.84; O107 -2.16 1.65 15.22; O111 0.20 5.20 14.86; O114 -2.33 5.45 15.06; O117 0.55 2.62 15.71; Zr126 -2.81 1.51 17.33; C137 -0.35 0.06 17.44; N138 -1.68 -0.39 17.00; H140 -0.31 0.23 18.53; H141 0.40 -0.70 17.22; H142 -0.05 0.98 16.92; C146 -2.78 4.59 17.64; N147 -1.82 3.55 17.25; C148 -0.60 3.77 18.05; H149 -2.40 5.59 17.38; H150 -2.95 4.57 18.72; H151 -3.74 4.47 17.13; H152 -0.86 4.02 19.09; H153 0.04 2.90 18.07; H154 -0.02 4.62 17.66", "the saddle": "O82 -0.25 2.77 13.21; O86 -3.04 3.58 13.54; Zr103 -1.23 3.60 14.80; O107 -2.23 1.69 15.26; O111 0.19 5.21 14.85; O114 -2.33 5.44 15.12; O117 0.61 2.69 15.66; Zr126 -2.95 1.25 17.41; C137 -0.68 0.73 17.44; N138 -1.55 -0.34 16.96; H140 -0.24 0.50 18.42; H141 0.07 1.03 16.73; H142 -1.24 2.31 17.44; C146 -2.81 4.20 17.65; N147 -1.56 3.50 17.28; C148 -0.48 4.11 18.08; H149 -2.73 5.25 17.38; H150 -3.02 4.13 18.72; H151 -3.68 3.81 17.09; H152 -0.76 4.18 19.14; H153 0.42 3.50 18.01; H154 -0.26 5.12 17.71", "the path's end": "O82 -0.24 2.76 13.21; O86 -3.03 3.57 13.55; Zr103 -1.23 3.61 14.79; O107 -2.22 1.69 15.32; O111 0.18 5.20 14.80; O114 -2.35 5.45 15.13; O117 0.59 2.66 15.68; Zr126 -3.02 0.96 17.47; C137 -0.77 0.64 17.55; N138 -1.51 -0.47 16.95; H140 -0.29 0.36 18.49; H141 -0.07 1.12 16.87; H142 -1.05 2.91 17.49; C146 -2.75 4.04 17.71; N147 -1.38 3.85 17.22; C148 -0.50 4.85 17.83; H149 -3.09 5.04 17.43; H150 -2.81 3.93 18.80; H151 -3.46 3.36 17.22; H152 -0.53 4.80 18.92; H153 0.53 4.72 17.50; H154 -0.82 5.84 17.51"}, "run_times": ["search for the lowest product with the learned potential PET-MAD and D3(BJ), 2 runs (154 to 164 atoms): 794 to 847 s each on 16 vCPUs (AMD EPYC).", "first guesses at the step's saddles with the learned potential PET-MAD and D3(BJ), 2 runs (154 to 164 atoms): 663 to 700 s each on 16 vCPUs (AMD EPYC).", "relaxations with a learned potential, and not DFT, 2 runs (144 to 154 atoms): 19 to 50 s each on one shared H100.", "checks of the proposed structures with the learned potential PET-MAD and D3(BJ), 3 runs (154 to 164 atoms): 65 to 386 s each on 8 vCPUs (AMD EPYC).", "r²SCAN+rVV10 relaxation in our DFT code, with the learned potential PET-MAD choosing the steps, 11 runs (126 to 154 atoms): 38 to 363 s each on 16 vCPUs (AMD EPYC, Intel Xeon).", "r²SCAN+rVV10 single point in our DFT code, with a search for lower electronic states, 15 runs (126 to 154 atoms): 76 to 1,027 s each on 16 vCPUs (AMD EPYC, Intel Xeon).", "r²SCAN+rVV10 relaxation of a molecule in our DFT code, with the learned potential PET-MAD choosing the steps (38 atoms): 38 s on 16 vCPUs (AMD EPYC).", "r²SCAN+rVV10 single point of a molecule in our DFT code, with a search for lower electronic states (38 atoms): 39 s on 16 vCPUs (AMD EPYC).", "search for the step's paths with the learned potential PET-MAD and D3(BJ) (154 atoms): 5,488 s on 16 vCPUs (Intel Xeon).", "searches for saddles and their ends with a learned potential, and not DFT, 3 runs (154 atoms): 28 to 277 s each on one shared H100.", "turning groups about their bonds, with no energies: 4 s on 4 vCPUs (AMD EPYC).", "r²SCAN+rVV10 search for saddles and their ends in our DFT code, with the learned potential PET-MAD choosing the steps (154 atoms): 7,585 s on 16 vCPUs (Intel Xeon).", "r²SCAN+rVV10 relaxation of a molecule in our DFT code, with the learned potential PET-MAD choosing the steps, 2 runs (10 atoms): 17 to 31 s each on 8 vCPUs (AMD EPYC).", "r²SCAN+rVV10 single point of a molecule in our DFT code, with a search for lower electronic states, 2 runs (10 atoms): 19 to 26 s each on 8 vCPUs (AMD EPYC).", "rev-vdW-DF2 single point in our DFT code, with a search for lower electronic states, 2 runs (144 to 154 atoms): 68 to 72 s each on 16 vCPUs (AMD EPYC).", "RPBE single point in our DFT code, with a search for lower electronic states, 2 runs (144 to 154 atoms): 55 to 87 s each on 16 vCPUs (AMD EPYC, Intel Xeon).", "HSE06-D3(BJ) single point in our DFT code, with a search for lower electronic states (144 atoms): 1,294 s on 16 vCPUs (Intel Xeon).", "ωB97M-V single point in our DFT code, with a search for lower electronic states (144 atoms): 1,463 s on 16 vCPUs (AMD EPYC).", "rev-vdW-DF2 single point of a molecule in our DFT code, with a search for lower electronic states (10 atoms): 18 s on 8 vCPUs (AMD EPYC 9755).", "RPBE single point of a molecule in our DFT code, with a search for lower electronic states (10 atoms): 21 s on 8 vCPUs (Intel Xeon).", "HSE06-D3(BJ) single point of a molecule in our DFT code, with a search for lower electronic states (10 atoms): 22 s on 8 vCPUs (AMD EPYC 9755).", "ωB97M-V single point of a molecule in our DFT code, with a search for lower electronic states (10 atoms): 121 s on 8 vCPUs (Intel Xeon).", "HSE06-D3(BJ) single point in our DFT code, with a search for lower electronic states (154 atoms): 18 s on one H200.", "ωB97M-V single point in our DFT code, with a search for lower electronic states (154 atoms): 45 s on one H200.", "rev-vdW-DF2 single points on 3 structures in our DFT code, with a search for lower electronic states (154 atoms): 180 s on 16 vCPUs (AMD EPYC).", "RPBE single points on 3 structures in our DFT code, with a search for lower electronic states (154 atoms): 213 s on 16 vCPUs (Intel Xeon).", "HSE06-D3(BJ) single points on 3 structures in our DFT code, with a search for lower electronic states (154 atoms): 2,466 s on 16 vCPUs (Intel Xeon).", "ωB97M-V single points on 3 structures in our DFT code, with a search for lower electronic states (154 atoms): 128 s on one H100.", "r²SCAN+rVV10 force constants by finite differences in our DFT code, 4 runs (144 to 154 atoms): 419 to 2,676 s each on 16 vCPUs (AMD EPYC, AMD EPYC 9755, Intel Xeon).", "r²SCAN+rVV10 force constants by finite differences in our DFT code (10 atoms): 264 s on 8 vCPUs (AMD EPYC 9755)."]}